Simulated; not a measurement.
{"formula": "LaCuSb", "space_group": "P-6m2", "property": "plasma frequency and Fermi velocity", "method": {"name": "r²SCAN", "program": "The DFT code and BoltzTraP2 26.3.1", "known_error": "In our tests on 28 metals, its plasma frequencies missed the measured ones by 13% in the median and were mostly too high, most of all in the magnets Fe and FeSn, at 1.7 and 2.6 times the measured."}, "notes": ["BoltzTraP2 interpolated the bands from 216 irreducible k-points. The sums over the Fermi surface are at 300 K, without spin–orbit coupling. The plasma frequency is Drude's, unscreened. All electrons are taken to have one mean free path λ, which isn't calculated. Correlations that make electrons heavier are left out."], "caution": "The crystal's structure or ground state is in some doubt; see the notes after the results.", "values": {"plasma_frequency_eV": 3.16, "rms_fermi_velocity_1e5_m_per_s": 3.6, "resistivity_times_mean_free_path_1e-16_ohm_m2": 18.7, "lowest_plasma_frequency_eV": 2.83, "highest_plasma_frequency_eV": 3.31, "resistivity_times_mean_free_path_along_best_axis_1e-16_ohm_m2": 18.7, "resistivity_times_mean_free_path_along_worst_axis_1e-16_ohm_m2": 18.9}, "structure": {"cell": {"a": 4.41, "c": 4.434}, "sites": [["La", "1a", 0, 0, 0], ["Cu", "1d", "1/3", "2/3", 0.5], ["Sb", "1f", "2/3", "1/3", 0.5]], "relaxed_in": "r²SCAN", "starting_structure": "a calculated one from the Alexandria database"}, "ground_state": {"method": "r²SCAN", "program": "dft", "energy_above_hull_meV_per_atom": 124, "magnetic_order": "none"}, "notes_on_the_results": {"notes": ["The plasma frequency is 3.31 eV in the ab plane and 2.83 along c, with a root mean square of 3.16. On their own k-mesh, these sums have 0.73 states per eV and atom at the Fermi level.", "The resistivity times λ is 18.7 × 10⁻¹⁶ Ω m² in the ab plane and 18.9 along c, with a harmonic mean of 18.7.", "The remaining notes are on the crystal's structure and ground state.", "Another structure of this formula, one built by analogy with a form of LaAuSb, in space group P6_3/mmc, lies 31 meV per atom below the crystal."]}, "run_times": {"this_property": ["r²SCAN single point with band energies, 3 runs (3 atoms, 9×9×9 k-mesh): from 20 s (bands at 96 k-points) to 44 s (bands at 320 k-points) on 4 vCPUs (Intel Xeon), summing to 88 s.", "BoltzTraP2, band interpolation and Boltzmann transport, 2 runs (3 atoms, 3 bands): 4 s (96 irreducible k-points) and 4 s (216 irreducible k-points) on 4 vCPUs (Intel Xeon).", "Together these used 6.4 vCPU-minutes."]}}